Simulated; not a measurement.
{"formula": "Sr3In2Sn9", "space_group": "Immm", "property": "orbital make-up of the electronic states", "method": {"name": "r²SCAN, with Löwdin's projections of the states", "program": "our DFT code", "known_error": "In our tests on 61 crystals, our DFT code and VASP agreed within 0.05 eV on a centre and 1 point on a share nine times in ten, but another choice of orbitals often changes a share by 10 to 60% of itself, and typically moves a centre by 0.1 eV, or by 0.3 for an early metal's d and 0.7 for a metal's p."}, "notes": ["Our DFT code projects the states on free atoms' orbitals, made orthogonal by Löwdin's method, and our own script averages over energy, so counts and shares are approximate.", "A shell's centre is the mean energy of the middle 80% of its filled states, over all its element's atoms, and its marks are the means around their 10% and 90% points. Its count includes its share of the bonds, so a formally empty shell has one too.", "Energies are from the Fermi level, and states are counted down to −17 eV. A shell may have gaps between its marks, so its centre is a mean and needn't be a level. Weight in a distant band can pull a mark far out, and the centre too.", "Densities of states are of both spins, and are converged to about 5%, except beside narrow peaks and in dips. Those at the Fermi level are averaged over about 0.1 eV, so beside a steep edge they take in its tail.", "The rest of the states lies in shells that aren't named, such as most elements' outer s, or in no orbital, as between the atoms. Most metals' empty p shells aren't projected on, so their neighbours' counts and shares take in part of that weight.", "The empty d shell of Sr is projected on for the shares, and not for the counts.", "The d shell of Sr is wide enough to take in part of the neighbours' states, so its weight at the Fermi level can be too high.", "These states are calculated without spin–orbit coupling, which would split In 5p and Sn 5p.", "The remaining notes are on the crystal's structure and ground state.", "r²SCAN puts grey tin, the reference for Sn, about 0.1 eV per atom too far below white tin, the metal (against the real difference in Mehl et al., arXiv:2010.07168). So a metal's formation energy can be about 0.1 eV too high for each Sn atom, as our fit to measured intermetallics also finds, with a wide scatter. That changes its energy above the hull only where elemental Sn is a competing phase."], "structure": {"cell": {"a": 5.422, "b": 11.405, "c": 13.724}, "sites": [["Sr", "2a", 0, 0, 0], ["Sr", "4i", 0, 0, 0.3008], ["In", "4h", 0, 0.177, 0.5], ["Sn", "2d", 0.5, 0, 0.5], ["Sn", "8l", 0, 0.272, 0.1414], ["Sn", "8l", 0, 0.3661, 0.3464]], "relaxed_in": "r²SCAN", "starting_structure": "a calculated one from the Alexandria database"}, "values": {"filled_shells": {"In 5s": {"electrons_per_atom": 1.4, "centre_eV": -4.88, "lower_mark_eV": -9.0, "upper_mark_eV": -1.1}, "In 5p": {"electrons_per_atom": 2.0, "centre_eV": -3.67, "lower_mark_eV": -8.9, "upper_mark_eV": -0.7}, "Sn 5s": {"electrons_per_atom": 1.6, "centre_eV": -7.0, "lower_mark_eV": -9.8, "upper_mark_eV": -1.9}, "Sn 5p": {"electrons_per_atom": 2.7, "centre_eV": -2.99, "lower_mark_eV": -7.4, "upper_mark_eV": -0.7}}, "states_at_the_fermi_level_per_eV_per_atom": 0.44, "mean_states_per_eV_per_atom_in_ranges_from_the_fermi_level": {"−1.5 to 0 eV": 0.44, "−0.3 to 0 eV": 0.43, "0 to 0.3 eV": 0.42, "0 to 1.5 eV": 0.55}, "shares_at_the_fermi_level_percent": {"Sn 5p": 54, "Sr 4d": 14, "Sn 5s": 14, "In 5p": 7, "In 5s": 3, "the rest": 7}, "states_at_the_fermi_level_per_eV_per_atom_of_its_element": {"Sr 4d": 0.3, "In 5s": 0.099, "In 5p": 0.23, "Sn 5s": 0.097, "Sn 5p": 0.37}}, "ground_state": {"method": "r²SCAN", "program": "our DFT code", "energy_above_hull_meV_per_atom": 126, "magnetic_order": "none"}, "notes_on_the_results": {"notes": ["Within 1.5 eV of the Fermi level the density of states, per eV and atom and averaged over about 0.1 eV, is highest (0.68) at +1.45 eV. Within 1.5 eV of the Fermi level it is lowest (0.40) at +0.20 eV."]}, "run_times": {"this_property": ["Our DFT code, r²SCAN single point with density of states, 2 runs (14 atoms, 7×7×7 k-mesh, 14×14×14 k-mesh for the density of states): 3.5 to 3.7 min each on 16 vCPUs (Intel Xeon).", "Of these, the runs added for the analysis of the shells (methods run: r²SCAN) used 57 vCPU-minutes.", "Of these, the runs added for the analysis of the Fermi level (methods run: r²SCAN) used 60 vCPU-minutes.", "A calculation may also rest on runs that weren't added for it."]}}